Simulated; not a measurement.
{"formula": "KCoH3", "space_group": "P6_3/mmc", "property": "altermagnetism and spin splitting", "method": {"name": "r²SCAN", "program": "dft", "known_error": "Its classing of a given order agreed with a second analysis for all 137 antiferromagnets in our tests, so it is as sure as the calculated order and structure."}, "notes": ["These values belong to the calculated collinear order, which may well not be the real one, and another order would have others.", "The remaining notes are on the crystal's structure and ground state.", "r²SCAN can give a metal moments that are too large, or that the real one lacks, and can choose the wrong order."], "caution": "The crystal's structure or ground state is in some doubt; see the notes after the results.", "structure": {"cell": {"a": 5.58, "c": 4.571}, "sites": [["K", "2c", "1/3", "2/3", 0.25], ["Co", "2a", 0, 0, 0], ["H", "6h", 0.8726, 0.7452, 0.25]], "relaxed_in": "r²SCAN", "starting_structure": "a calculated one, made by putting other elements into a structure from the Materials Project or the Crystallography Open Database and relaxing it with the learned potential PET-OMat"}, "values": {"is_altermagnet": false}, "ground_state": {"method": "r²SCAN", "program": "dft", "energy_above_hull_meV_per_atom": 0, "magnetic_order": "antiferromagnetic", "kind_of_order_is_decided_in_this_method": false}, "notes_on_the_results": {"notes": ["In the calculated order, spins are parallel out to 4.57 Å, and opposed in 2/3 of the Co–Co pairs at 5.58 Å and in 2/3 at 6.03 Å. The real crystal's pattern can be another.", "It isn't an altermagnet, since a translation takes one spin's atoms to the other's, which makes the two spins' bands the same at every k-point. None of the orders that were searched is one.", "The remaining notes are on the crystal's structure and ground state.", "The magnetic order is undecided, since the lowest states are too close to rank with confidence.", "The ground state's bands, in r²SCAN, touch or overlap only slightly, and that functional can close a real gap."]}}